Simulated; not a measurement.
{"formula": "W5B21", "space_group": "P6_3/m", "property": "relaxed structure and ground state", "method": {"name": "HSEsol", "program": "dft", "in_general": "The crystal is relaxed with density functional theory in a plane-wave PAW code, using HSEsol, a hybrid of PBEsol with a quarter of exact exchange at short range, with spin. DFT starts from a learned potential's guess (PET-MAD or PET-OMat) where that lies near the starting structure, and from the starting structure too where the guess goes far. A few collinear magnetic orders are tried wherever a moment survives, and the relaxation keeps the starting symmetry unless such an order lowers it. All this is at 0 K, for perfectly ordered crystals, without zero-point energy, spin–orbit coupling, a Hubbard U or long-range dispersion forces. Here r²SCAN relaxes each crystal first and searches its magnetic orders. HSEsol then relaxes it again on a coarser k-mesh, and its energy is corrected to the usual mesh by the change that r²SCAN shows between the two. In HSE06, where we tested it, that leaves an error of about 2 meV per atom in an insulator, and up to 20 in a metal. Where both functionals give a crystal no moments and a gap of over 0.15 eV, and r²SCAN shows that the coarser mesh displaces its structure, that is corrected in the same way.", "caveats": ["HSEsol keeps HSE06's screening length, which HSE06's authors chose partly by its agreement with 13 solids' measured band gaps.", "The compound usually called WB₄ is really about WB₄.₂, with triangles of B in place of a third of the W on one site, at random. This is an ordered model of it. Stoichiometric WB₄, made under high pressure, is calculated apart."]}, "notes": ["HSEsol began from r²SCAN's result, and ran on a coarser k-mesh. Its energy is corrected to the usual mesh by the change that r²SCAN shows between the two, which in a metal leaves it uncertain by 5 to 20 meV per atom."], "structure": {"cell": {"a": 8.921, "c": 6.291}, "sites": [["W", "2a", 0, 0, 0.25], ["W", "2c", "1/3", "2/3", 0.25], ["W", "6h", -0.002, 0.3348, 0.25], ["B", "6h", 0.5473, 0.3356, 0.25], ["B", "12i", 0.1105, 0.2224, 0.0019], ["B", "12i", 0.1109, 0.554, -0.0044], ["B", "12i", 0.2197, 0.4439, -0.0031]], "relaxed_in": "HSEsol", "starting_structure": "a guess, made by ordering the partly filled sites of the structure that Lech et al. measured in 2015", "before_relaxation": {"space_group": "P6_3/m", "cell": {"a": 9.008, "c": 6.336}, "sites": [["W", "2a", 0, 0, 0.25], ["W", "2c", "1/3", "2/3", 0.25], ["W", "6h", 0, 0.3333, 0.25], ["B", "6h", 0.5479, 0.3333, 0.25], ["B", "12i", 0.1106, 0.2211, 0], ["B", "12i", 0.1122, 0.5561, 0], ["B", "12i", 0.2228, 0.4455, 0]]}}, "values": {"volume_Å3_per_atom": 8.34, "density_g_per_cm3": 8.78, "formation_energy_eV_per_atom": -0.243, "band_gap_eV": 0.0, "magnetic_order": "none"}, "notes_on_the_results": {"notes": ["Relaxed W₅B₂₁: space group P6_3/m, 52 atoms in the primitive cell, 8.34 Å³ per atom, 8.78 g/cm³", "Neighbours: W1 and W2 have 12 B at 2.32 to 2.35 Å and 3 W at 2.98 to 3.00 Å. W3 has 14 B at 2.30 to 2.61 Å and 2 W at 2.98 and 3.00 Å. B1 has 6 B (2 at 1.80, 2 at 1.83 and 2 at 1.86 Å) and 2 W at 2.56 and 2.61 Å. B2 has 3 B (1 at 1.71 and 2 at 1.72 Å) and 4 W (1 at 2.32, 2 at 2.34 and 1 at 2.35 Å). B3 and B4 have 4 B at 1.69 to 1.83 Å and 3 W at 2.30 to 2.35 Å.", "Formation energy: −0.243 eV per atom, from bcc W (space group Im-3m) and α-rhombohedral B (space group R-3m).", "Magnetism: no moments. No lower state with moments came from a search in r²SCAN, or from a start with high spins in HSEsol.", "r²SCAN had relaxed the crystal to 8.50 Å³ per atom.", "Band gap (HSEsol): none, so it is a metal."]}, "run_times": {"this_calculation": ["The learned potential PET-MAD, first guess at the structure, which DFT may not use (52 atoms): 17 s on 4 vCPUs (Intel Xeon).", "r²SCAN single point, 3 runs (52 atoms): from 12 s (36 k-points, spin-polarised) to 18 s (288 k-points) on 16 vCPUs (AMD EPYC), summing to 48 s.", "r²SCAN single point (52 atoms, 36 k-points): 20 s on 4 vCPUs (Intel Xeon).", "r²SCAN relaxation (52 atoms, 150 k-points, 6 steps): 17 s on 16 vCPUs (AMD EPYC).", "HSEsol single point (52 atoms, 36 k-points): 7.0 min on 16 vCPUs (Intel Xeon).", "HSEsol single point, 2 runs (52 atoms, 36 k-points, spin-polarised): 2.9 to 7.2 min each on 32 vCPUs (AMD EPYC).", "HSEsol relaxation (52 atoms, 36 k-points, 6 steps): 13 min on 16 vCPUs (AMD EPYC).", "Together these used 11 vCPU-hours."]}}